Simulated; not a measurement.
{"formula": "La2CoC", "space_group": "Immm", "property": "Bader charges", "method": {"name": "r²SCAN+rVV10, with Bader's analysis of the density", "program": "our DFT code", "known_error": "In our tests on over 100 crystals, our DFT code's and VASP's mean charges of an element differed by 0.01 e in the median, and by about 0.3 e at most, in perchlorates, where our DFT code's match a calculation with all the electrons."}, "notes": ["A Bader charge is not an oxidation state: in a salt it's usually smaller, and in an alloy it also counts how the atoms share the space.", "Our own script averages the atoms' charges, and gives any maximum of the density on a bond between two like atoms of a non-metal or metalloid to those atoms.", "Electrons between the atoms, as in an electride, count as an atom's unless the density has a maximum there.", "The remaining notes are on the crystal's structure and ground state.", "r²SCAN puts the magnetic metals Cr, Fe and Co too low in energy beside many of their compounds, so one that has been made can seem unstable, most of all where that element is among its competing phases.", "r²SCAN+rVV10 can give a metal moments that are too large, or that the real one lacks, and can choose the wrong order."], "values": {"mean_charges_e": {"La": 0.98, "Co": -0.41, "C": -1.55}, "mean_basin_volumes_Å3": {"La": 32.2, "Co": 20.0, "C": 12.7}}, "structure": {"cell": {"a": 3.621, "b": 3.766, "c": 14.248}, "sites": [["La", "4i", 0, 0, 0.3756], ["Co", "2a", 0, 0, 0], ["C", "2b", 0, 0.5, 0.5]], "relaxed_in": "r²SCAN+rVV10", "starting_structure": "a calculated one from the Alexandria database"}, "ground_state": {"method": "r²SCAN+rVV10", "program": "our DFT code", "energy_above_hull_meV_per_atom": 17, "magnetic_order": "antiferromagnetic"}, "run_times": {"this_property": ["Our DFT code, r²SCAN+rVV10 single point with Bader charges, 2 runs (8 atoms, 462 k-points, spin-polarised): 41 to 46 s each on 16 vCPUs (AMD EPYC)."]}}